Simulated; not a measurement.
{"formula": "InSiO3", "space_group": "P-31m", "property": "doping limits", "method": {"name": "r²SCAN supercells of the charged native defects, at one k-point, corrected for their size, and set against HSE06's band edges", "program": "VASP 6.6.1, with our DFT code for the band edges and the permittivity, and pydefect 0.10.1 for the correction", "known_error": "Where two crystals' limits differed by 0.75 eV or more, the one with the lower value had reached the higher measured carrier density in 26 of 26 p-type pairs, mostly against three oxides, and 36 of 47 n-type ones, and in wide gaps the limits can be too hopeful by 0.7 eV or more."}, "notes": ["A limit is the Fermi level at which the first of these native defects costs nothing, and says nothing of whether a dopant dissolves or is shallow.", "The remaining notes are on the crystal's structure and ground state.", "The gap in r²SCAN is typically 20 to 30% too narrow, by our tests."], "caution": "Some of these results are doubtful; see the notes after them.", "structure": {"cell": {"a": 4.75, "c": 6.827}, "sites": [["In", "2e", 0, 0, 0.3007], ["Si", "2c", "1/3", "2/3", 0], ["O", "6k", 0.379, 0, 0.1437]], "relaxed_in": "r²SCAN", "starting_structure": "a calculated one from the Alexandria database"}, "values": {"host_band_gap_eV": 4.35, "p_type_limit_above_valence_band_eV": 1.35, "n_type_limit_below_conduction_band_eV": -0.08, "growth_for_these_limits": "the only one that competing phases leave"}, "ground_state": {"method": "r²SCAN", "program": "our DFT code", "energy_above_hull_meV_per_atom": 74, "magnetic_order": "none"}, "notes_on_the_results": {"notes": ["The limits are from vacancies of In, Si and O; the vacancy of a whole In₂ group; interstitial In, Si and O; the antisites In on Si, In on O, Si on In, Si on O, O on In and O on Si. Net charges are in brackets, with any spin. The elements' usual charges are no guide here, so each is taken with its electrons paired at growing charges of both signs, up to one that is too great for it, and beyond 4 only as far as its ions' full charges lead. Unpaired electrons are tried where one of those states has a level for them. A listed state needn't be the defect's stable one anywhere in the gap, and at a high charge may include carriers that the host traps beside it. A defect that rebuilds its bonds in a way that wasn't calculated may cost less, which would make a limit too hopeful. No group was calculated as an interstitial. The supercell has 80 atoms, and its images lie 10.7 Å apart. There, at one mean-value k-point, away from Γ, VASP relaxed 189 defect structures with PBEsol, and then, with r²SCAN, each defect's best at each charge that it held. A relaxation stops, often at its first step in the second functional, once it is predicted to gain under 4 meV more in the first or 8 meV in the second, and that gain is counted. One that runs out of steps may have up to 50 meV left. The size correction (after Kumagai and Oba) uses a static permittivity of 7.6 to 9.2 by axis.", "Aligned by the mean electrostatic potential, HSE06's valence-band top lies 0.51 eV below r²SCAN's, and its conduction-band bottom 0.25 eV above r²SCAN's, whose gap is 3.59 eV with the supercell's settings. The chemical potentials are bounded by the crystal's competing phases, calculated in our DFT code with r²SCAN at 0 K, and by O₂ at 1000 K and 1 bar, with free energies from CODATA and the NIST-JANAF tables. Any lower form of its own formula is ignored. These energies put the crystal 74 meV per atom above its competing phases of other formulas, so it is taken as level with them, which narrows the chemical potentials' range or fixes them. No growth is in equilibrium with so unstable a crystal. Its own atoms' chemical potentials are on average 0.07 eV higher than those that are used, and one element's may be many times that, which could shift a limit either way.", "p-type limit: 1.35 eV, counted from the valence-band top into the gap. With the Fermi level there, the O vacancy (2+) costs nothing. This is with chemical potentials, counted from the elements at 0 K, of 0.00 eV for In, −2.74 eV for Si and −3.16 eV for O, in equilibrium with elemental In, solid SiO₂ from the Materials Project and solid In₂Si₂O₇ from the Materials Project.", "In that growth, with the Fermi level at the valence-band top, the formation energies, in the order in which the donors would pin it, are −2.70 eV for the O vacancy (2+), −3.08 eV for In on O (3+), −3.01 eV for In on O (4+, spin 1/2), −0.75 eV for interstitial In (+), −2.68 eV for interstitial Si (4+), −1.28 eV for interstitial In (2+, spin 1/2), −1.27 eV for In on O (2+, spin 1/2), −2.56 eV for In on O (5+), −1.24 eV for interstitial Si (3+, spin 1/2), −1.08 eV for interstitial In (3+), −0.20 eV for Si on In (+), −0.78 eV for Si on O (4+), 0.14 eV for interstitial Si (2+), 0.12 eV for the O vacancy (+, spin 1/2), 0.56 eV for Si on O (3+, spin 1/2), 0.51 eV for In on O (+), 1.40 eV for Si on O (2+), 2.53 eV for interstitial Si (+, spin 1/2), 5.24 eV for interstitial O (2+), 9.43 eV for O on In (3+), 4.16 eV for interstitial O (+, spin 1/2), 8.92 eV for O on In (2+, spin 1/2), 6.42 eV for the In vacancy (+, spin 1), 13.62 eV for the Si vacancy (2+), 9.88 eV for O on In (+) and 15.08 eV for O on Si (+, spin 1/2). Where a defect costs more at a greater charge, by these energies it never takes that charge with the Fermi level in the gap. For a lower form of Si on O (4+), a lower form of Si on O (3+, spin 1/2) and Si on O (+) there is only a rough estimate from PBEsol, by which each would pin the Fermi level later. Around the O vacancy (2+), its 2 nearest Si (at first 1.78 Å away) move about 0.25 Å outwards, and its nearest In (at first 2.10 Å away) moves about 0.8 Å outwards.", "n-type limit: −0.08 eV, counted from the conduction-band bottom into the gap, and so inside the band. Only with the Fermi level there would the In vacancy (3−) cost nothing. In a gap this wide, the error in that edge leaves it open whether n-type doping is hindered. This is in the same growth.", "In that growth, with the Fermi level at the conduction-band bottom, the formation energies, in the order in which the acceptors would pin it, are 0.24 eV for the In vacancy (3−), 0.50 eV for interstitial O (2−), 1.27 eV for the In₂ vacancy (4−), 2.12 eV for the Si vacancy (4−), 2.44 eV for interstitial O (4−), 3.11 eV for O on In (5−), 1.26 eV for the In vacancy (2−, spin 1/2), 2.57 eV for O on In (4−, spin 1/2), 4.60 eV for O on Si (6−), 2.34 eV for In on Si (3−), 4.60 eV for O on Si (5−, spin 1/2), 0.98 eV for In on Si (−), 3.04 eV for O on In (3−), 3.32 eV for interstitial In (3−), 2.55 eV for interstitial In (2−, spin 1/2), 3.90 eV for the Si vacancy (3−, spin 1/2), 4.52 eV for the In₂ vacancy (3−, spin 1/2), 6.10 eV for O on Si (4−), 3.43 eV for In on Si (2−, spin 1/2), 5.28 eV for In on O (3−), 7.22 eV for interstitial Si (4−), 1.83 eV for interstitial O (−, spin 1/2), 6.24 eV for interstitial Si (3−, spin 1/2), 4.42 eV for O on In (2−, spin 1/2), 9.04 eV for Si on O (4−), 2.30 eV for interstitial In (−, spin 1), 4.80 eV for In on O (2−, spin 1/2), 7.85 eV for O on Si (3−, spin 1/2), 5.43 eV for interstitial Si (2−), 8.24 eV for Si on O (3−, spin 1/2), 6.00 eV for the Si vacancy (2−, spin 1), 3.47 eV for the In vacancy (−), 7.48 eV for the In₂ vacancy (2−, spin 1), 7.52 eV for Si on O (2−), 4.21 eV for In on O (−), 4.52 eV for Si on In (−), 10.12 eV for O on Si (2−), 5.33 eV for interstitial Si (−, spin 1/2), 7.37 eV for O on In (−), 7.60 eV for Si on O (−, spin 1/2), 8.63 eV for the Si vacancy (−, spin 3/2), 11.29 eV for the In₂ vacancy (−, spin 3/2) and 12.34 eV for O on Si (−, spin 1/2). Where a defect costs more at a greater charge, by these energies it never takes that charge with the Fermi level in the gap. For a lower form of In on O (−) and a lower form of In on O (3−) there is only a rough estimate from PBEsol, by which each would pin the Fermi level later. Around the In vacancy (3−), its 3 nearest O (at first 2.10 Å away) move about 0.1 Å outwards.", "HSE06 often falls short in a gap this wide. DD-RSH-CAM, a hybrid whose exact exchange follows the crystal's screening in r²SCAN, puts the band edges 5.8 eV apart, by our DFT code and without spin–orbit coupling. In oxides that is often 0.5 eV or more too wide. With its edges in place of HSE06's, the same defects would give a p-type limit of 2.26 eV and an n-type limit of 0.44 eV. In our tests on four oxides and nitrides, published n-type limits lay within about 0.2 eV of DD-RSH-CAM's, and three p-type ones between the two hybrids'.", "The In vacancy (3+), the In vacancy (2+), the Si vacancy (4+), the Si vacancy (+), the Si vacancy (3+), the O vacancy (4+), the O vacancy (3+), the In₂ vacancy (2+), the In₂ vacancy (+), interstitial O (4+), interstitial O (3+), In on Si (+), Si on In (3+), Si on In (2+), Si on O (6+), Si on O (5+) and O on Si (2+) are left out, since each doesn't hold that charge here, and takes electrons from the valence band or from distant atoms. The O vacancy (2−), the O vacancy (−), the In₂ vacancy (6−), the In₂ vacancy (5−), interstitial O (3−), Si on In (3−) and Si on In (2−) are left out, since each doesn't hold that charge here, and gives electrons to the conduction band or to distant atoms. Whether a defect holds a charge was tested only in PBEsol or r²SCAN, so a state that is left out might be held with the Fermi level between r²SCAN's band edge and HSE06's. The n-type limit lies beyond r²SCAN's own band edge, so such a state could pin the Fermi level sooner. A hole or an electron in a wide orbital that is made of a band's own states is taken to move with that band's edge from r²SCAN to HSE06. The formation energies above include that change, which is 1.03 eV for the Si vacancy (2+), 1.03 eV for interstitial O (2+), 0.51 eV for the In₂ vacancy (2−, spin 1), 1.03 eV for the In₂ vacancy (−, spin 3/2), 0.51 eV for the In₂ vacancy (3−, spin 1/2), 0.50 eV for In on O (3−), 0.25 eV for In on O (2−, spin 1/2) and 0.50 eV for Si on In (−).", "The remaining notes are on the crystal's structure and ground state.", "The crystal's relaxation began in space group P-1 with 10 atoms in the primitive cell, and ended within 0.03 Å of the higher symmetry of space group P-31m."]}, "run_times": {"this_property": ["Our DFT code, r²SCAN single point, 2 runs (10 atoms): 4 s (75 k-points) and 8 s (288 k-points) on 4 vCPUs.", "Our DFT code, HSE06 single point with band energies (10 atoms, 45 k-points, bands at 5 k-points): 41 s on 16 vCPUs (AMD EPYC).", "Our DFT code, r²SCAN single point with band energies (10 atoms, 144 k-points, bands at 4 k-points): 11 s on 4 vCPUs (Intel Xeon 6975P-C).", "Our DFT code, r²SCAN DFPT Γ-point phonons, permittivity and Born charges with their ground state (10 atoms, 75 k-points, further k-points of its own for the field's response): 18 s on 16 vCPUs (AMD EPYC).", "pydefect, finite-size charge corrections, 265 runs: 1 to 5 s each on 4 vCPUs, summing to 10 min.", "Our DFT code, r²SCAN DFPT permittivity and Born charges with their ground state (10 atoms, 75 k-points, further k-points of its own for the field's response): 48 s on 4 vCPUs (Intel Xeon Platinum 8375C).", "Our DFT code, RPA@r²SCAN dielectric matrix at one q-point with its ground state (10 atoms, 3 k-points, 1,197 empty bands, 150 eV screening cutoff): 9 s on 16 vCPUs (AMD EPYC).", "Our DFT code, DD-RSH-CAM single point (10 atoms, 45 k-points): 30 s on 16 vCPUs (AMD EPYC).", "Our DFT code, DD-RSH-CAM's screened stand-in single point with band energies (10 atoms, 45 k-points, bands at 5 k-points): 48 s on 16 vCPUs (AMD EPYC).", "Its runs, timed or not, include those on the perfect crystal, and any on an element, but not those behind its hull of competing phases."]}}